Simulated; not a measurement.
{"formula": "La4Fe2Sn5", "space_group": "P-1", "property": "electric field gradients and quadrupole couplings", "method": {"name": "r²SCAN", "program": "dft", "known_error": "In our tests on 74 crystals, none a known magnet or with a U, 83 quadrupole couplings lay typically 10% from the measured ones, but small ones can be far off, and in four salts with nearly degenerate d orbitals Fe's Mössbauer splittings were mostly 1.6 to 3 times too large."}, "notes": ["The gradients are for atoms at rest. Vzz is the tensor's principal value of largest size. A coupling is the size of eQVzz/h, for the isotope's tabulated quadrupole moment Q (Stone, IAEA, INDC(NDS)-0833, 2021). A site's number counts its element's sites in the structure's order.", "Spin–orbit coupling is left out, which can move the gradients at and beside Sn. In our tests it moved some heavy elements' by next to nothing, and Bi's in Bi₂Se₃ by over half.", "The gradients are those of the magnetic state, whose order, uneven filling of the orbitals or slight distortion can give a site a gradient or an asymmetry that the structure's symmetry forbids. Where it makes a site's atoms differ, the largest is given. An NQR line leaves out the hyperfine field of that order, which would split it.", "The remaining notes are on the crystal's structure and ground state.", "r²SCAN puts the magnetic metals Cr, Fe and Co too low in energy beside many of their compounds, so one that has been made can seem unstable, most of all where that element is among its competing phases.", "r²SCAN can give a metal moments that are too large, or that the real one lacks, and can choose the wrong order."], "caution": "Some of these results are doubtful; see the notes after them.", "structure": {"cell": {"a": 4.718, "b": 7.775, "c": 8.907, "alpha": 84.32, "beta": 75.08, "gamma": 72.42}, "sites": [["La", "2i", 0.0545, 0.5968, 0.2784], ["La", "2i", 0.3354, 0.0467, 0.282], ["Fe", "2i", 0.197, 0.692, 0.8621], ["Sn", "1a", 0, 0, 0], ["Sn", "2i", 0.3637, 0.3282, 0.9759], ["Sn", "2i", 0.3697, 0.6978, 0.5551]], "relaxed_in": "r²SCAN", "starting_structure": "a guess, made by putting other elements into a known structure and scaling its cell"}, "values": {"sites": {"La1": {"Vzz_1e21_V_per_m2": 7.19, "asymmetry": 0.12, "Vzz_axis": "at 77° to its shortest bond (to Sn)", "isotope": "139La", "quadrupole_coupling_size_MHz": 35.8, "highest_NQR_line_MHz": 7.66}, "La2": {"Vzz_1e21_V_per_m2": -4.51, "asymmetry": 0.78, "Vzz_axis": "at 34° to its shortest bond (to Fe)", "isotope": "139La", "quadrupole_coupling_size_MHz": 22.4, "highest_NQR_line_MHz": 4.5}, "Fe": {"Vzz_1e21_V_per_m2": -4.1, "asymmetry": 0.44}, "Sn1": {"Vzz_1e21_V_per_m2": -22.6, "asymmetry": 0.31}, "Sn2": {"Vzz_1e21_V_per_m2": -18.6, "asymmetry": 0.78}, "Sn3": {"Vzz_1e21_V_per_m2": 16.0, "asymmetry": 0.17}}}, "ground_state": {"method": "r²SCAN", "program": "dft", "energy_above_hull_meV_per_atom": 109, "magnetic_order": "antiferromagnetic"}, "notes_on_the_results": {"notes": ["At Fe, Sn1, Sn2 and Sn3, a coarser mesh of k-points may change the gradient by up to a quarter, or by 0.04 × 10²¹ V/m² where it is small.", "The remaining notes are on the crystal's structure and ground state.", "The crystal's relaxation began in space group C2/m with 11 atoms in the primitive cell, and didn't keep that symmetry."]}, "run_times": {"this_property": ["r²SCAN single point with electric field gradients, 2 runs (22 atoms, spin-polarised): 2.8 min (175 k-points) and 6.2 min (336 k-points) on 16 vCPUs (AMD EPYC)."]}}